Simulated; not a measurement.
{"formula": "Sr2Cu(OH)6", "space_group": "P2_1/c", "property": "Bader charges", "method": {"name": "r²SCAN+U (U = 3 eV on Cu), with Bader's analysis of the density", "program": "our DFT code", "known_error": "In our tests on over 100 crystals, our DFT code's and VASP's mean charges of an element differed by 0.01 e in the median, and by about 0.3 e at most, in perchlorates, where our DFT code's match a calculation with all the electrons."}, "notes": ["A Bader charge is not an oxidation state: in a salt it's usually smaller, and in an alloy it also counts how the atoms share the space.", "Our own script averages the atoms' charges, and gives any maximum of the density on a bond between two like atoms of a non-metal or metalloid to those atoms.", "The remaining notes are on the crystal's structure and ground state.", "In our tests on ten oxides and oxychlorides of divalent Cu, the gap in r²SCAN with a U missed measured ones by 0.4 eV on average, and was from 1.0 too narrow to 0.4 too wide.", "r²SCAN+U can choose the wrong magnetic order, or give one to a crystal that really has none."], "caution": "The crystal's structure or ground state is in some doubt; see the notes after the results.", "structure": {"cell": {"a": 5.742, "b": 6.197, "c": 9.682, "beta": 124.37}, "sites": [["Sr", "4e", 0.288, 0.076, 0.7483], ["Cu", "2a", 0, 0, 0], ["O", "4e", 0.1285, 0.0324, 0.2357], ["O", "4e", 0.2001, 0.7242, 0.0463], ["O", "4e", 0.4387, 0.2351, 0.064], ["H", "4e", 0.2724, 0.578, 0.8003], ["H", "4e", 0.288, 0.7257, -0.0155], ["H", "4e", 0.3149, 0.1663, 0.4742]], "relaxed_in": "r²SCAN+U (U = 3 eV on Cu)", "starting_structure": "a measured one from the Crystallography Open Database"}, "values": {"mean_charges_e": {"Sr": 1.66, "Cu": 1.18, "O": -1.32, "H": 0.57}, "mean_basin_volumes_Å3": {"Sr": 16.2, "Cu": 10.0, "O": 14.7, "H": 1.9}}, "ground_state": {"method": "r²SCAN+U", "program": "our DFT code", "energy_above_hull_meV_per_atom": 0, "magnetic_order": "antiferromagnetic", "kind_of_order_is_decided_in_this_method": false}, "notes_on_the_results": {"notes": ["The remaining notes are on the crystal's structure and ground state.", "The magnetic order is undecided, since the lowest states are too close to rank with confidence.", "The gap depends on the order: in r²SCAN+U and on the same k-points, another state, with a net moment of 1.0 μB per formula unit, has a gap that is 0.14 eV narrower."]}, "run_times": {"this_property": ["Our DFT code, r²SCAN+U single point with Bader charges (30 atoms, 140 k-points, spin-polarised): 58 s on 16 vCPUs (AMD EPYC)."]}}